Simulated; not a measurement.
{"material": "amorphous Zn₀.₉Mg₀.₁O₁ on GaN", "family": "amorphous insulators on GaN and silicon carbide", "design": {"channel": "GaN", "host": "Zn", "guest": "Mg", "share": 0.1, "nitrogen": 0}, "what": "one periodic stack of amorphous Zn₀.₉Mg₀.₁O₁ and GaN(0001), with two interfaces", "formula": "Ga120Mg7Zn66H18N120O82", "method": "Quenched from the melt with the learned potential PET-MAD, and partly relaxed in r²SCAN with the channel's inner planes held. The barriers use this stack's line-up, HSE06 edges for the channel, and dielectric-dependent PBE0 edges for the vibrating glass. The channel is two mirrored halves, whose backs are capped with hydrogen and face each other across a gap.", "check_against_measurements": {"summary": "Barriers for holes were compared with 18 photoemission values from three groups, mostly of simple oxides on GaN. A change of insulator within one group's values was 0.63 eV off, against 1.03 eV for predicting no change, but among the metal oxides alone it was hardly better than predicting no change. Barriers for electrons failed the same check (1.6 eV off, no better than no change), and oxynitrides, the interface's own dipole and the other properties are unchecked.", "properties": {"barrier for holes": {"bar": "missed, with an error in a change of 0.63 eV, where 0.5 was allowed and predicting no change gives 1.03", "least_change_taken_as_resolved": "0.65 eV"}}, "failed": {"barrier for electrons": "an error in a change of 1.63 eV, against a bar of 0.50 and 1.60 for predicting no change"}}, "known_limit": "Against 12 measured cases on GaN and SiC, ten of this method's conduction edges were within about 0.8 eV, as often high as low. MgO's was about 3 eV too low, and that of an oxide of Al and Ti 1.5 eV too high. So a change in the barrier for electrons between insulators was no better than predicting none.", "caveats": ["By our own rule, a cell is partly crystallised if its cations' strongest Bragg peak is over half a perfect crystal's. Glassy ones have 0.15 to 0.4 of it, and some lie between.", "The hybrid's gaps of these glasses can miss those of real films by about 2 eV either way. Silica's is 9.9 eV against a measured 8.9 (Afanas'ev and Stesmans, 2000), and MgO's barriers on GaN are 2.3 eV for holes and 0.1 for electrons, against a measured 1.2 and 2.8 (Supardan and colleagues, 2019)."], "against_photoemission": "This very pair wasn't compared. In the check's ZnO on GaN, the barrier for holes is 0.71 eV below one group's measured value. This design may miss by another amount.", "quench_ps": 13.8, "partly_crystallised": false, "strongest_bragg_peak_of_the_cations": 0.247, "barriers_ev": {"electrons": -0.676, "holes": 0.584}, "r2scan_gap_at_one_k_point_ev": 1.658, "largest_force_left_ev_angstrom": 0.65, "structure_from_learned_potential": {"lattice_angstrom": [[9.567, 5.524, 0.0], [-9.567, 5.524, 0.0], [0.0, 0.0, 49.857]], "sites_fractional": [["Ga", 0.9968, 0.5014, 0.5639], ["Ga", 0.1685, 0.8349, 0.5637], ["Ga", 0.0006, 0.0044, 0.5618], ["Ga", 0.1669, 0.333, 0.5623], ["Ga", 0.3313, 0.6648, 0.5628], ["Ga", 0.3323, 0.1645, 0.5619], ["Ga", 0.5021, 0.503, 0.5617], ["Ga", 0.6657, 0.8343, 0.5629], ["Ga", 0.5014, 0.0002, 0.5612], ["Ga", 0.6654, 0.3352, 0.5608], ["Ga", 0.8341, 0.668, 0.561], ["Ga", 0.834, 0.1691, 0.5643], ["N", 0.1646, 0.6661, 0.5506], ["N", 0.3332, 0.9993, 0.5495], ["N", 0.1684, 0.1685, 0.5493], ["N", 0.3333, 0.5004, 0.5498], ["N", 0.4979, 0.8307, 0.5498], ["N", 0.4974, 0.3336, 0.5493], ["N", 0.6674, 0.6693, 0.5492], ["N", 0.8314, 0.0023, 0.55], ["N", 0.6686, 0.1684, 0.5496], ["N", 0.834, 0.5009, 0.5492], ["N", 0.003, 0.8366, 0.55], ["N", 0.0001, 0.3359, 0.5507], ["Ga", 0.1662, 0.6665, 0.5112], ["Ga", 0.333, 0.9996, 0.5105], ["Ga", 0.167, 0.167, 0.5104], ["Ga", 0.3332, 0.5001, 0.5107], ["Ga", 0.4997, 0.8325, 0.5107], ["Ga", 0.4994, 0.3332, 0.5104], ["Ga", 0.6668, 0.6673, 0.5104], ["Ga", 0.8328, 0.0005, 0.5109], ["Ga", 0.6676, 0.1668, 0.5106], ["Ga", 0.8341, 0.5002, 0.5103], ["Ga", 0.001, 0.8341, 0.5108], ["Ga", 0.9996, 0.3336, 0.5113], ["N", 0.0, 0.5, 0.4978], ["N", 0.1667, 0.8333, 0.4978], ["N", 0.0, 0.0, 0.4978], ["N", 0.1667, 0.3333, 0.4978], ["N", 0.3333, 0.6667, 0.4978], ["N", 0.3333, 0.1667, 0.4978], ["N", 0.5, 0.5, 0.4978], ["N", 0.6667, 0.8333, 0.4978], ["N", 0.5, 0.0, 0.4978], ["N", 0.6667, 0.3333, 0.4978], ["N", 0.8333, 0.6667, 0.4978], ["N", 0.8333, 0.1667, 0.4978], ["Ga", 0.0, 0.5, 0.4586], ["Ga", 0.1667, 0.8333, 0.4586], ["Ga", 0.0, 0.0, 0.4586], ["Ga", 0.1667, 0.3333, 0.4586], ["Ga", 0.3333, 0.6667, 0.4586], ["Ga", 0.3333, 0.1667, 0.4586], ["Ga", 0.5, 0.5, 0.4586], ["Ga", 0.6667, 0.8333, 0.4586], ["Ga", 0.5, 0.0, 0.4586], ["Ga", 0.6667, 0.3333, 0.4586], ["Ga", 0.8333, 0.6667, 0.4586], ["Ga", 0.8333, 0.1667, 0.4586], ["N", 0.1667, 0.6667, 0.4457], ["N", 0.3333, 1.0, 0.4457], ["N", 0.1667, 0.1667, 0.4457], ["N", 0.3333, 0.5, 0.4457], ["N", 0.5, 0.8333, 0.4457], ["N", 0.5, 0.3333, 0.4457], ["N", 0.6667, 0.6667, 0.4457], ["N", 0.8333, 1.0, 0.4457], ["N", 0.6667, 0.1667, 0.4457], ["N", 0.8333, 0.5, 0.4457], ["N", 0.0, 0.8333, 0.4457], ["N", 1.0, 0.3333, 0.4457], ["Ga", 0.1667, 0.6667, 0.4065], ["Ga", 0.3333, 1.0, 0.4065], ["Ga", 0.1667, 0.1667, 0.4065], ["Ga", 0.3333, 0.5, 0.4065], ["Ga", 0.5, 0.8333, 0.4065], ["Ga", 0.5, 0.3333, 0.4065], ["Ga", 0.6667, 0.6667, 0.4065], ["Ga", 0.8333, 1.0, 0.4065], ["Ga", 0.6667, 0.1667, 0.4065], ["Ga", 0.8333, 0.5, 0.4065], ["Ga", 0.0, 0.8333, 0.4065], ["Ga", 1.0, 0.3333, 0.4065], ["N", 0.0, 0.5, 0.3936], ["N", 0.1667, 0.8333, 0.3936], ["N", 0.0, 0.0, 0.3936], ["N", 0.1667, 0.3333, 0.3936], ["N", 0.3333, 0.6667, 0.3936], ["N", 0.3333, 0.1667, 0.3936], ["N", 0.5, 0.5, 0.3936], ["N", 0.6667, 0.8333, 0.3936], ["N", 0.5, 0.0, 0.3936], ["N", 0.6667, 0.3333, 0.3936], ["N", 0.8333, 0.6667, 0.3936], ["N", 0.8333, 0.1667, 0.3936], ["Ga", 0.0, 0.5, 0.3544], ["Ga", 0.1667, 0.8333, 0.3544], ["Ga", 0.0, 0.0, 0.3544], ["Ga", 0.1667, 0.3333, 0.3544], ["Ga", 0.3333, 0.6667, 0.3544], ["Ga", 0.3333, 0.1667, 0.3544], ["Ga", 0.5, 0.5, 0.3544], ["Ga", 0.6667, 0.8333, 0.3544], ["Ga", 0.5, 0.0, 0.3544], ["Ga", 0.6667, 0.3333, 0.3544], ["Ga", 0.8333, 0.6667, 0.3544], ["Ga", 0.8333, 0.1667, 0.3544], ["N", 0.1667, 0.6667, 0.3416], ["N", 0.3333, 1.0, 0.3416], ["N", 0.1667, 0.1667, 0.3416], ["N", 0.3333, 0.5, 0.3416], ["N", 0.5, 0.8333, 0.3416], ["N", 0.5, 0.3333, 0.3416], ["N", 0.6667, 0.6667, 0.3416], ["N", 0.8333, 1.0, 0.3416], ["N", 0.6667, 0.1667, 0.3416], ["N", 0.8333, 0.5, 0.3416], ["N", 0.0, 0.8333, 0.3416], ["N", 1.0, 0.3333, 0.3416], ["H", 0.3333, 1.0, 0.3211], ["H", 0.1667, 0.1667, 0.3211], ["H", 0.3333, 0.5, 0.3211], ["H", 0.5, 0.8333, 0.3211], ["H", 0.6667, 0.6667, 0.3211], ["H", 0.6667, 0.1667, 0.3211], ["H", 0.8333, 0.5, 0.3211], ["H", 0.0, 0.8333, 0.3211], ["H", 1.0, 0.3333, 0.3211], ["Ga", 0.0022, 0.4998, 0.9986], ["Ga", 0.1657, 0.8339, 0.0007], ["Ga", 0.0023, 0.0011, 0.9999], ["Ga", 0.164, 0.3334, 0.9977], ["Ga", 0.3361, 0.6688, 0.0002], ["Ga", 0.3336, 0.1708, 0.0022], ["Ga", 0.5017, 0.5015, 0.9988], ["Ga", 0.6673, 0.834, 0.0015], ["Ga", 0.4984, 0.999, 0.0019], ["Ga", 0.6672, 0.3331, 0.9994], ["Ga", 0.8374, 0.6691, 0.0012], ["Ga", 0.8325, 0.1671, 0.9988], ["N", 0.1668, 0.6665, 0.0126], ["N", 0.3322, 0.0016, 0.0135], ["N", 0.1648, 0.1694, 0.0127], ["N", 0.3324, 0.4975, 0.0117], ["N", 0.501, 0.8342, 0.014], ["N", 0.5036, 0.3371, 0.0129], ["N", 0.667, 0.6658, 0.0129], ["N", 0.8361, 0.0029, 0.0125], ["N", 0.6674, 0.1675, 0.0127], ["N", 0.8348, 0.4988, 0.0123], ["N", 0.0015, 0.8367, 0.0137], ["N", 0.9994, 0.3326, 0.0119], ["Ga", 0.1665, 0.6663, 0.0518], ["Ga", 0.333, 0.9999, 0.0525], ["Ga", 0.1658, 0.1674, 0.052], ["Ga", 0.3331, 0.4991, 0.0513], ["Ga", 0.4999, 0.8331, 0.0526], ["Ga", 0.5014, 0.3347, 0.052], ["Ga", 0.6664, 0.666, 0.052], ["Ga", 0.8342, 0.001, 0.0518], ["Ga", 0.6675, 0.1673, 0.0519], ["Ga", 0.8338, 0.4995, 0.0517], ["Ga", 0.0004, 0.8342, 0.0524], ["Ga", 0.0002, 0.3333, 0.0514], ["N", 0.0, 0.5, 0.0649], ["N", 0.1667, 0.8333, 0.0649], ["N", 0.0, 0.0, 0.0649], ["N", 0.1667, 0.3333, 0.0649], ["N", 0.3333, 0.6667, 0.0649], ["N", 0.3333, 0.1667, 0.0649], ["N", 0.5, 0.5, 0.0649], ["N", 0.6667, 0.8333, 0.0649], ["N", 0.5, 0.0, 0.0649], ["N", 0.6667, 0.3333, 0.0649], ["N", 0.8333, 0.6667, 0.0649], ["N", 0.8333, 0.1667, 0.0649], ["Ga", 0.0, 0.5, 0.1042], ["Ga", 0.1667, 0.8333, 0.1042], ["Ga", 0.0, 0.0, 0.1042], ["Ga", 0.1667, 0.3333, 0.1042], ["Ga", 0.3333, 0.6667, 0.1042], ["Ga", 0.3333, 0.1667, 0.1042], ["Ga", 0.5, 0.5, 0.1042], ["Ga", 0.6667, 0.8333, 0.1042], ["Ga", 0.5, 0.0, 0.1042], ["Ga", 0.6667, 0.3333, 0.1042], ["Ga", 0.8333, 0.6667, 0.1042], ["Ga", 0.8333, 0.1667, 0.1042], ["N", 0.1667, 0.6667, 0.117], ["N", 0.3333, 1.0, 0.117], ["N", 0.1667, 0.1667, 0.117], ["N", 0.3333, 0.5, 0.117], ["N", 0.5, 0.8333, 0.117], ["N", 0.5, 0.3333, 0.117], ["N", 0.6667, 0.6667, 0.117], ["N", 0.8333, 1.0, 0.117], ["N", 0.6667, 0.1667, 0.117], ["N", 0.8333, 0.5, 0.117], ["N", 0.0, 0.8333, 0.117], ["N", 1.0, 0.3333, 0.117], ["Ga", 0.1667, 0.6667, 0.1563], ["Ga", 0.3333, 1.0, 0.1563], ["Ga", 0.1667, 0.1667, 0.1563], ["Ga", 0.3333, 0.5, 0.1563], ["Ga", 0.5, 0.8333, 0.1563], ["Ga", 0.5, 0.3333, 0.1563], ["Ga", 0.6667, 0.6667, 0.1563], ["Ga", 0.8333, 1.0, 0.1563], ["Ga", 0.6667, 0.1667, 0.1563], ["Ga", 0.8333, 0.5, 0.1563], ["Ga", 0.0, 0.8333, 0.1563], ["Ga", 1.0, 0.3333, 0.1563], ["N", 0.0, 0.5, 0.1691], ["N", 0.1667, 0.8333, 0.1691], ["N", 0.0, 0.0, 0.1691], ["N", 0.1667, 0.3333, 0.1691], ["N", 0.3333, 0.6667, 0.1691], ["N", 0.3333, 0.1667, 0.1691], ["N", 0.5, 0.5, 0.1691], ["N", 0.6667, 0.8333, 0.1691], ["N", 0.5, 0.0, 0.1691], ["N", 0.6667, 0.3333, 0.1691], ["N", 0.8333, 0.6667, 0.1691], ["N", 0.8333, 0.1667, 0.1691], ["Ga", 0.0, 0.5, 0.2084], ["Ga", 0.1667, 0.8333, 0.2084], ["Ga", 0.0, 0.0, 0.2084], ["Ga", 0.1667, 0.3333, 0.2084], ["Ga", 0.3333, 0.6667, 0.2084], ["Ga", 0.3333, 0.1667, 0.2084], ["Ga", 0.5, 0.5, 0.2084], ["Ga", 0.6667, 0.8333, 0.2084], ["Ga", 0.5, 0.0, 0.2084], ["Ga", 0.6667, 0.3333, 0.2084], ["Ga", 0.8333, 0.6667, 0.2084], ["Ga", 0.8333, 0.1667, 0.2084], ["N", 0.1667, 0.6667, 0.2212], ["N", 0.3333, 1.0, 0.2212], ["N", 0.1667, 0.1667, 0.2212], ["N", 0.3333, 0.5, 0.2212], ["N", 0.5, 0.8333, 0.2212], ["N", 0.5, 0.3333, 0.2212], ["N", 0.6667, 0.6667, 0.2212], ["N", 0.8333, 1.0, 0.2212], ["N", 0.6667, 0.1667, 0.2212], ["N", 0.8333, 0.5, 0.2212], ["N", 0.0, 0.8333, 0.2212], ["N", 1.0, 0.3333, 0.2212], ["H", 0.3333, 1.0, 0.2417], ["H", 0.1667, 0.1667, 0.2417], ["H", 0.3333, 0.5, 0.2417], ["H", 0.5, 0.8333, 0.2417], ["H", 0.6667, 0.6667, 0.2417], ["H", 0.6667, 0.1667, 0.2417], ["H", 0.8333, 0.5, 0.2417], ["H", 0.0, 0.8333, 0.2417], ["H", 1.0, 0.3333, 0.2417], ["O", 0.6034, 0.7558, 0.765], ["Zn", 0.4877, 0.1614, 0.9499], ["O", 0.8953, 0.0358, 0.9111], ["Mg", 0.5105, 0.6806, 0.9415], ["O", 0.5084, 0.5048, 0.9607], ["O", 0.169, 0.4995, 0.7006], ["Zn", 0.8074, 0.328, 0.6176], ["Zn", 0.5704, 0.4359, 0.8526], ["Zn", 0.1506, 0.9981, 0.6195], ["Zn", 0.9804, 0.8264, 0.7207], ["Zn", 0.1491, 0.483, 0.6148], ["O", 0.7663, 0.4834, 0.6494], ["O", 0.8277, 0.842, 0.8019], ["O", 0.6933, 0.2745, 0.7488], ["O", 0.4121, 0.8209, 0.8641], ["Zn", 0.9165, 0.5681, 0.6786], ["O", 0.0131, 0.1485, 0.8584], ["O", 0.4344, 0.3586, 0.6477], ["O", 0.1901, 0.6951, 0.9212], ["Zn", 0.8441, 0.8411, 0.6123], ["O", 0.0912, 0.6778, 0.6594], ["O", 0.544, 0.2911, 0.8757], ["O", 0.8988, 0.8866, 0.7477], ["O", 0.583, 0.847, 0.8185], ["Zn", 0.9359, 0.0804, 0.7382], ["O", 0.855, 0.6793, 0.9645], ["Mg", 0.7013, 0.7637, 0.8326], ["O", 0.2663, 0.2704, 0.6961], ["Zn", 0.8921, 0.1771, 0.8822], ["Zn", 0.2702, 0.6423, 0.7247], ["O", 0.8948, 0.6206, 0.7175], ["O", 0.4939, 0.9996, 0.9647], ["Zn", 0.3059, 0.463, 0.8257], ["O", 0.5058, 0.9994, 0.598], ["O", 0.8294, 0.2685, 0.9061], ["O", 0.6583, 0.3406, 0.5977], ["Zn", 0.3293, 0.1791, 0.664], ["O", 0.0062, 0.495, 0.9613], ["Zn", 0.7245, 0.9504, 0.7894], ["O", 0.8396, 0.1795, 0.6017], ["Zn", 0.646, 0.1051, 0.7296], ["Zn", 0.6877, 0.5196, 0.9467], ["Zn", 0.6775, 0.2855, 0.6726], ["Zn", 0.6697, 0.8447, 0.7319], ["O", 0.9651, 0.8073, 0.8781], ["Zn", 0.6112, 0.9433, 0.8554], ["O", 0.185, 0.3293, 0.8034], ["Mg", 0.1424, 0.4108, 0.773], ["Zn", 0.7442, 0.7085, 0.7715], ["O", 0.3522, 0.6796, 0.9639], ["O", 0.1806, 0.8363, 0.6012], ["Zn", 0.9875, 0.3376, 0.6855], ["O", 0.0914, 0.7744, 0.7725], ["Zn", 0.0064, 0.896, 0.7832], ["Zn", 0.3311, 0.3438, 0.9454], ["Zn", 0.0598, 0.1037, 0.6811], ["O", 0.6636, 0.8428, 0.695], ["Zn", 0.3498, 0.7373, 0.898], ["O", 0.825, 0.1664, 0.9608], ["O", 0.5398, 0.8619, 0.9199], ["Zn", 0.786, 0.5155, 0.8092], ["Zn", 0.7576, 0.0394, 0.681], ["Zn", 0.604, 0.4963, 0.6669], ["O", 0.0011, 0.0174, 0.5984], ["O", 0.9741, 0.9081, 0.6871], ["O", 0.6145, 0.0884, 0.6928], ["O", 0.3601, 0.5792, 0.6544], ["O", 0.9401, 0.1559, 0.7003], ["O", 0.309, 0.005, 0.6557], ["Zn", 0.4125, 0.6908, 0.7712], ["Zn", 0.9454, 0.6003, 0.7545], ["O", 0.1544, 0.33, 0.9593], ["O", 0.7262, 0.5981, 0.839], ["Zn", 0.351, 0.4462, 0.8885], ["O", 0.6357, 0.1749, 0.6408], ["O", 0.171, 0.3301, 0.5997], ["Mg", 0.0166, 0.6608, 0.9429], ["O", 0.6724, 0.838, 0.9647], ["Zn", 0.4996, 0.6626, 0.6185], ["Zn", 0.0031, 0.6827, 0.6206], ["Zn", 0.8287, 0.6676, 0.9004], ["O", 0.9741, 0.5993, 0.8238], ["O", 0.1016, 0.2398, 0.7509], ["Zn", 0.4777, 0.004, 0.6648], ["Zn", 0.419, 0.2922, 0.7196], ["Zn", 0.1944, 0.5337, 0.9421], ["Zn", 0.2355, 0.8589, 0.7442], ["O", 0.6616, 0.3278, 0.9612], ["O", 0.6485, 0.674, 0.65], ["Mg", 0.8366, 0.3522, 0.9408], ["O", 0.8343, 0.6674, 0.5979], ["O", 0.6464, 0.3168, 0.81], ["Zn", 0.6964, 0.8666, 0.9023], ["Zn", 0.5022, 0.1633, 0.6135], ["Zn", 0.2117, 0.3673, 0.7223], ["Zn", 0.6717, 0.0021, 0.6211], ["Zn", 0.1999, 0.5924, 0.6646], ["Zn", 0.1277, 0.8676, 0.6732], ["O", 0.7449, 0.0347, 0.7493], ["Zn", 0.581, 0.3189, 0.7743], ["O", 0.1804, 0.9024, 0.7127], ["O", 0.3714, 0.8035, 0.7447], ["O", 0.9863, 0.8363, 0.6381], ["Zn", 0.69, 0.2616, 0.8847], ["O", 0.4868, 0.8606, 0.6444], ["O", 0.0771, 0.373, 0.6494], ["Zn", 0.7216, 0.2066, 0.8229], ["O", 0.8465, 0.3794, 0.6939], ["O", 0.1519, 0.1598, 0.6462], ["Zn", 0.9844, 0.1538, 0.943], ["O", 0.324, 0.6538, 0.6006], ["O", 0.9881, 0.5018, 0.6024], ["O", 0.0106, 0.0016, 0.9614], ["O", 0.1318, 0.065, 0.7996], ["O", 0.3338, 0.1854, 0.9653], ["Zn", 0.3409, 0.3309, 0.6126], ["Zn", 0.8388, 0.2752, 0.7714], ["O", 0.3459, 0.0397, 0.9231], ["O", 0.2802, 0.6248, 0.803], ["O", 0.7386, 0.8718, 0.8654], ["Mg", 0.7457, 0.4238, 0.7217], ["O", 0.3318, 0.157, 0.5998], ["Zn", 0.0545, 0.1498, 0.822], ["Zn", 0.2626, 0.3764, 0.661], ["O", 0.8325, 0.5277, 0.9212], ["Zn", 0.3874, 0.1813, 0.898], ["Zn", 0.6553, 0.9949, 0.9478], ["O", 1.0, 0.4684, 0.7703], ["Zn", 0.234, 0.2118, 0.775], ["Zn", 0.8231, 0.835, 0.6627], ["O", 0.5838, 0.3737, 0.698], ["Zn", 0.3877, 0.7496, 0.8302], ["Zn", 0.3476, 0.835, 0.6156], ["O", 0.3019, 0.5193, 0.7492], ["Zn", 0.834, 0.8342, 0.9489], ["O", 0.8262, 0.1547, 0.7997], ["O", 0.4259, 0.4925, 0.8533], ["O", 0.7544, 0.5413, 0.7704], ["O", 0.8245, 0.0133, 0.6465], ["Zn", 0.1095, 0.6385, 0.7971], ["Zn", 0.9468, 0.9706, 0.8755], ["Mg", 0.9977, 0.1667, 0.6233], ["O", 0.161, 0.8363, 0.9636], ["O", 0.4085, 0.2683, 0.7569], ["O", 0.7029, 0.7081, 0.9203], ["O", 0.3486, 0.5673, 0.9144], ["Zn", 0.3306, 0.842, 0.9451], ["O", 0.5063, 0.5059, 0.5992], ["O", 0.7165, 0.1436, 0.8581], ["Zn", 0.1881, 0.011, 0.9475], ["Zn", 0.5244, 0.7392, 0.6692], ["Zn", 0.6774, 0.5111, 0.6159], ["O", 0.6654, 0.8306, 0.6003], ["O", 0.3005, 0.2836, 0.9086], ["Zn", 0.9481, 0.7022, 0.8489]]}, "structure_after_r2scan": {"lattice_angstrom": [[9.567, 5.524, 0.0], [-9.567, 5.524, 0.0], [0.0, 0.0, 49.857]], "sites_fractional": [["Ga", 0.0044, 0.5032, 0.564], ["Ga", 0.1731, 0.8338, 0.5629], ["Ga", 0.006, 0.0056, 0.5626], ["Ga", 0.1711, 0.3334, 0.5628], ["Ga", 0.3392, 0.6662, 0.5616], ["Ga", 0.3377, 0.1652, 0.5623], ["Ga", 0.5061, 0.4997, 0.5618], ["Ga", 0.6723, 0.8354, 0.5628], ["Ga", 0.5063, 0.0009, 0.561], ["Ga", 0.6746, 0.3359, 0.562], ["Ga", 0.8378, 0.6683, 0.5622], ["Ga", 0.8368, 0.1669, 0.5641], ["N", 0.1713, 0.6666, 0.55], ["N", 0.3375, 0.9999, 0.5494], ["N", 0.1736, 0.1695, 0.5496], ["N", 0.3381, 0.4988, 0.5497], ["N", 0.5054, 0.833, 0.5494], ["N", 0.5049, 0.3323, 0.5498], ["N", 0.671, 0.6683, 0.5496], ["N", 0.8373, 0.0022, 0.5499], ["N", 0.6733, 0.169, 0.5495], ["N", 0.8399, 0.503, 0.5497], ["N", 0.0063, 0.8366, 0.5505], ["N", 0.0039, 0.3353, 0.5509], ["Ga", 0.1667, 0.6664, 0.5109], ["Ga", 0.3335, 0.9999, 0.5105], ["Ga", 0.1676, 0.1672, 0.5107], ["Ga", 0.3337, 0.4995, 0.5106], ["Ga", 0.5009, 0.8332, 0.5105], ["Ga", 0.5005, 0.333, 0.5107], ["Ga", 0.6673, 0.6672, 0.5106], ["Ga", 0.8337, 0.0006, 0.5109], ["Ga", 0.6681, 0.1673, 0.5107], ["Ga", 0.8345, 0.5005, 0.5107], ["Ga", 0.001, 0.834, 0.5111], ["Ga", 0.0002, 0.3336, 0.5114], ["N", 0.0, 0.5, 0.4978], ["N", 0.1667, 0.8333, 0.4978], ["N", 0.0, 0.0, 0.4978], ["N", 0.1667, 0.3333, 0.4978], ["N", 0.3333, 0.6667, 0.4978], ["N", 0.3333, 0.1667, 0.4978], ["N", 0.5, 0.5, 0.4978], ["N", 0.6667, 0.8333, 0.4978], ["N", 0.5, 0.0, 0.4978], ["N", 0.6667, 0.3333, 0.4978], ["N", 0.8333, 0.6667, 0.4978], ["N", 0.8333, 0.1667, 0.4978], ["Ga", 0.0, 0.5, 0.4586], ["Ga", 0.1667, 0.8333, 0.4586], ["Ga", 0.0, 0.0, 0.4586], ["Ga", 0.1667, 0.3333, 0.4586], ["Ga", 0.3333, 0.6667, 0.4586], ["Ga", 0.3333, 0.1667, 0.4586], ["Ga", 0.5, 0.5, 0.4586], ["Ga", 0.6667, 0.8333, 0.4586], ["Ga", 0.5, 0.0, 0.4586], ["Ga", 0.6667, 0.3333, 0.4586], ["Ga", 0.8333, 0.6667, 0.4586], ["Ga", 0.8333, 0.1667, 0.4586], ["N", 0.1667, 0.6667, 0.4457], ["N", 0.3333, 1.0, 0.4457], ["N", 0.1667, 0.1667, 0.4457], ["N", 0.3333, 0.5, 0.4457], ["N", 0.5, 0.8333, 0.4457], ["N", 0.5, 0.3333, 0.4457], ["N", 0.6667, 0.6667, 0.4457], ["N", 0.8333, 1.0, 0.4457], ["N", 0.6667, 0.1667, 0.4457], ["N", 0.8333, 0.5, 0.4457], ["N", 0.0, 0.8333, 0.4457], ["N", 1.0, 0.3333, 0.4457], ["Ga", 0.1667, 0.6667, 0.4065], ["Ga", 0.3333, 1.0, 0.4065], ["Ga", 0.1667, 0.1667, 0.4065], ["Ga", 0.3333, 0.5, 0.4065], ["Ga", 0.5, 0.8333, 0.4065], ["Ga", 0.5, 0.3333, 0.4065], ["Ga", 0.6667, 0.6667, 0.4065], ["Ga", 0.8333, 1.0, 0.4065], ["Ga", 0.6667, 0.1667, 0.4065], ["Ga", 0.8333, 0.5, 0.4065], ["Ga", 0.0, 0.8333, 0.4065], ["Ga", 1.0, 0.3333, 0.4065], ["N", 0.0, 0.5, 0.3936], ["N", 0.1667, 0.8333, 0.3936], ["N", 0.0, 0.0, 0.3936], ["N", 0.1667, 0.3333, 0.3936], ["N", 0.3333, 0.6667, 0.3936], ["N", 0.3333, 0.1667, 0.3936], ["N", 0.5, 0.5, 0.3936], ["N", 0.6667, 0.8333, 0.3936], ["N", 0.5, 0.0, 0.3936], ["N", 0.6667, 0.3333, 0.3936], ["N", 0.8333, 0.6667, 0.3936], ["N", 0.8333, 0.1667, 0.3936], ["Ga", 0.0, 0.5, 0.3544], ["Ga", 0.1667, 0.8333, 0.3544], ["Ga", 0.0, 0.0, 0.3544], ["Ga", 0.1667, 0.3333, 0.3544], ["Ga", 0.3333, 0.6667, 0.3544], ["Ga", 0.3333, 0.1667, 0.3544], ["Ga", 0.5, 0.5, 0.3544], ["Ga", 0.6667, 0.8333, 0.3544], ["Ga", 0.5, 0.0, 0.3544], ["Ga", 0.6667, 0.3333, 0.3544], ["Ga", 0.8333, 0.6667, 0.3544], ["Ga", 0.8333, 0.1667, 0.3544], ["N", 0.1667, 0.6667, 0.3416], ["N", 0.3333, 1.0, 0.3416], ["N", 0.1667, 0.1667, 0.3416], ["N", 0.3333, 0.5, 0.3416], ["N", 0.5, 0.8333, 0.3416], ["N", 0.5, 0.3333, 0.3416], ["N", 0.6667, 0.6667, 0.3416], ["N", 0.8333, 1.0, 0.3416], ["N", 0.6667, 0.1667, 0.3416], ["N", 0.8333, 0.5, 0.3416], ["N", 0.0, 0.8333, 0.3416], ["N", 1.0, 0.3333, 0.3416], ["H", 0.3333, 1.0, 0.3211], ["H", 0.1667, 0.1667, 0.3211], ["H", 0.3333, 0.5, 0.3211], ["H", 0.5, 0.8333, 0.3211], ["H", 0.6667, 0.6667, 0.3211], ["H", 0.6667, 0.1667, 0.3211], ["H", 0.8333, 0.5, 0.3211], ["H", 0.0, 0.8333, 0.3211], ["H", 1.0, 0.3333, 0.3211], ["Ga", 0.0014, 0.5001, 0.999], ["Ga", 0.1657, 0.834, 0.0007], ["Ga", 0.0022, 0.0016, 0.9999], ["Ga", 0.163, 0.3337, 0.9984], ["Ga", 0.3362, 0.6697, 0.0006], ["Ga", 0.3337, 0.1708, 0.0026], ["Ga", 0.5017, 0.5018, 0.9991], ["Ga", 0.6672, 0.8345, 0.0014], ["Ga", 0.499, 0.9993, 0.0018], ["Ga", 0.6668, 0.3337, 0.9994], ["Ga", 0.8374, 0.6698, 0.0012], ["Ga", 0.8323, 0.1674, 0.9987], ["N", 0.1666, 0.6668, 0.0128], ["N", 0.3326, 0.0015, 0.0135], ["N", 0.1648, 0.1696, 0.0129], ["N", 0.3326, 0.4982, 0.012], ["N", 0.5016, 0.835, 0.0141], ["N", 0.5037, 0.3375, 0.0131], ["N", 0.6672, 0.6665, 0.013], ["N", 0.8362, 0.0034, 0.0125], ["N", 0.6676, 0.1683, 0.0127], ["N", 0.8342, 0.4994, 0.0124], ["N", 0.0017, 0.8372, 0.0137], ["N", 0.9984, 0.3329, 0.0122], ["Ga", 0.1664, 0.6664, 0.0518], ["Ga", 0.333, 0.9997, 0.0524], ["Ga", 0.1657, 0.1673, 0.0521], ["Ga", 0.3331, 0.4992, 0.0515], ["Ga", 0.5001, 0.8333, 0.0526], ["Ga", 0.5014, 0.3348, 0.0521], ["Ga", 0.6664, 0.6662, 0.052], ["Ga", 0.8342, 0.0011, 0.0518], ["Ga", 0.6675, 0.1674, 0.0519], ["Ga", 0.8336, 0.4996, 0.0517], ["Ga", 0.0004, 0.8342, 0.0524], ["Ga", 0.9999, 0.3332, 0.0515], ["N", 0.0, 0.5, 0.0649], ["N", 0.1667, 0.8333, 0.0649], ["N", 0.0, 0.0, 0.0649], ["N", 0.1667, 0.3333, 0.0649], ["N", 0.3333, 0.6667, 0.0649], ["N", 0.3333, 0.1667, 0.0649], ["N", 0.5, 0.5, 0.0649], ["N", 0.6667, 0.8333, 0.0649], ["N", 0.5, 0.0, 0.0649], ["N", 0.6667, 0.3333, 0.0649], ["N", 0.8333, 0.6667, 0.0649], ["N", 0.8333, 0.1667, 0.0649], ["Ga", 0.0, 0.5, 0.1042], ["Ga", 0.1667, 0.8333, 0.1042], ["Ga", 0.0, 0.0, 0.1042], ["Ga", 0.1667, 0.3333, 0.1042], ["Ga", 0.3333, 0.6667, 0.1042], ["Ga", 0.3333, 0.1667, 0.1042], ["Ga", 0.5, 0.5, 0.1042], ["Ga", 0.6667, 0.8333, 0.1042], ["Ga", 0.5, 0.0, 0.1042], ["Ga", 0.6667, 0.3333, 0.1042], ["Ga", 0.8333, 0.6667, 0.1042], ["Ga", 0.8333, 0.1667, 0.1042], ["N", 0.1667, 0.6667, 0.117], ["N", 0.3333, 1.0, 0.117], ["N", 0.1667, 0.1667, 0.117], ["N", 0.3333, 0.5, 0.117], ["N", 0.5, 0.8333, 0.117], ["N", 0.5, 0.3333, 0.117], ["N", 0.6667, 0.6667, 0.117], ["N", 0.8333, 1.0, 0.117], ["N", 0.6667, 0.1667, 0.117], ["N", 0.8333, 0.5, 0.117], ["N", 0.0, 0.8333, 0.117], ["N", 1.0, 0.3333, 0.117], ["Ga", 0.1667, 0.6667, 0.1563], ["Ga", 0.3333, 1.0, 0.1563], ["Ga", 0.1667, 0.1667, 0.1563], ["Ga", 0.3333, 0.5, 0.1563], ["Ga", 0.5, 0.8333, 0.1563], ["Ga", 0.5, 0.3333, 0.1563], ["Ga", 0.6667, 0.6667, 0.1563], ["Ga", 0.8333, 1.0, 0.1563], ["Ga", 0.6667, 0.1667, 0.1563], ["Ga", 0.8333, 0.5, 0.1563], ["Ga", 0.0, 0.8333, 0.1563], ["Ga", 1.0, 0.3333, 0.1563], ["N", 0.0, 0.5, 0.1691], ["N", 0.1667, 0.8333, 0.1691], ["N", 0.0, 0.0, 0.1691], ["N", 0.1667, 0.3333, 0.1691], ["N", 0.3333, 0.6667, 0.1691], ["N", 0.3333, 0.1667, 0.1691], ["N", 0.5, 0.5, 0.1691], ["N", 0.6667, 0.8333, 0.1691], ["N", 0.5, 0.0, 0.1691], ["N", 0.6667, 0.3333, 0.1691], ["N", 0.8333, 0.6667, 0.1691], ["N", 0.8333, 0.1667, 0.1691], ["Ga", 0.0, 0.5, 0.2084], ["Ga", 0.1667, 0.8333, 0.2084], ["Ga", 0.0, 0.0, 0.2084], ["Ga", 0.1667, 0.3333, 0.2084], ["Ga", 0.3333, 0.6667, 0.2084], ["Ga", 0.3333, 0.1667, 0.2084], ["Ga", 0.5, 0.5, 0.2084], ["Ga", 0.6667, 0.8333, 0.2084], ["Ga", 0.5, 0.0, 0.2084], ["Ga", 0.6667, 0.3333, 0.2084], ["Ga", 0.8333, 0.6667, 0.2084], ["Ga", 0.8333, 0.1667, 0.2084], ["N", 0.1667, 0.6667, 0.2212], ["N", 0.3333, 1.0, 0.2212], ["N", 0.1667, 0.1667, 0.2212], ["N", 0.3333, 0.5, 0.2212], ["N", 0.5, 0.8333, 0.2212], ["N", 0.5, 0.3333, 0.2212], ["N", 0.6667, 0.6667, 0.2212], ["N", 0.8333, 1.0, 0.2212], ["N", 0.6667, 0.1667, 0.2212], ["N", 0.8333, 0.5, 0.2212], ["N", 0.0, 0.8333, 0.2212], ["N", 1.0, 0.3333, 0.2212], ["H", 0.3333, 1.0, 0.2417], ["H", 0.1667, 0.1667, 0.2417], ["H", 0.3333, 0.5, 0.2417], ["H", 0.5, 0.8333, 0.2417], ["H", 0.6667, 0.6667, 0.2417], ["H", 0.6667, 0.1667, 0.2417], ["H", 0.8333, 0.5, 0.2417], ["H", 0.0, 0.8333, 0.2417], ["H", 1.0, 0.3333, 0.2417], ["O", 0.5654, 0.7195, 0.7636], ["Zn", 0.4876, 0.161, 0.95], ["O", 0.891, 0.034, 0.9112], ["Mg", 0.5084, 0.6795, 0.942], ["O", 0.5069, 0.504, 0.961], ["O", 0.1377, 0.4367, 0.6972], ["Zn", 0.8409, 0.3286, 0.6205], ["Zn", 0.5641, 0.4378, 0.8583], ["Zn", 0.1695, 0.9955, 0.6186], ["Zn", 0.9617, 0.813, 0.7209], ["Zn", 0.1749, 0.4984, 0.6155], ["O", 0.7353, 0.479, 0.6532], ["O", 0.8051, 0.8251, 0.8009], ["O", 0.6733, 0.2636, 0.7503], ["O", 0.3962, 0.7852, 0.8636], ["Zn", 0.8869, 0.5585, 0.6806], ["O", 0.0028, 0.153, 0.8567], ["O", 0.4008, 0.3373, 0.6512], ["O", 0.1867, 0.6907, 0.9217], ["Zn", 0.8582, 0.8533, 0.615], ["O", 0.0568, 0.6583, 0.6596], ["O", 0.5359, 0.2863, 0.8792], ["O", 0.8855, 0.8672, 0.7492], ["O", 0.5678, 0.8337, 0.8195], ["Zn", 0.8846, 0.0402, 0.74], ["O", 0.8538, 0.6796, 0.9646], ["Mg", 0.6907, 0.7556, 0.8326], ["O", 0.2628, 0.2581, 0.7012], ["Zn", 0.8831, 0.172, 0.8827], ["Zn", 0.2418, 0.5849, 0.721], ["O", 0.8762, 0.6057, 0.7193], ["O", 0.4959, 0.0002, 0.9647], ["Zn", 0.2535, 0.3677, 0.8337], ["O", 0.512, 0.0008, 0.5977], ["O", 0.8284, 0.2699, 0.9066], ["O", 0.6845, 0.3407, 0.5992], ["Zn", 0.2835, 0.158, 0.6702], ["O", 0.0031, 0.4952, 0.9618], ["Zn", 0.6904, 0.9214, 0.788], ["O", 0.8381, 0.1664, 0.6013], ["Zn", 0.6293, 0.1016, 0.7306], ["Zn", 0.687, 0.5221, 0.9462], ["Zn", 0.6564, 0.2773, 0.6734], ["Zn", 0.5616, 0.8127, 0.7313], ["O", 0.9667, 0.8156, 0.8783], ["Zn", 0.5907, 0.9207, 0.8567], ["O", 0.1506, 0.3094, 0.8048], ["Mg", 0.105, 0.3851, 0.7745], ["Zn", 0.725, 0.6998, 0.7684], ["O", 0.3515, 0.6815, 0.9643], ["O", 0.1873, 0.8336, 0.6002], ["Zn", 0.9371, 0.2884, 0.684], ["O", 0.0831, 0.766, 0.7695], ["Zn", 0.9915, 0.8805, 0.7833], ["Zn", 0.3278, 0.3426, 0.9472], ["Zn", 0.9773, 0.0482, 0.6751], ["O", 0.5944, 0.8012, 0.6946], ["Zn", 0.3401, 0.7226, 0.8985], ["O", 0.8243, 0.1662, 0.9608], ["O", 0.5364, 0.8571, 0.9196], ["Zn", 0.7719, 0.5104, 0.811], ["Zn", 0.7017, 0.0001, 0.6827], ["Zn", 0.5678, 0.4745, 0.6689], ["O", 0.0152, 0.0261, 0.5992], ["O", 0.9194, 0.8613, 0.6865], ["O", 0.5799, 0.0732, 0.6945], ["O", 0.2946, 0.5459, 0.6509], ["O", 0.8906, 0.1146, 0.7019], ["O", 0.2862, 0.0042, 0.6547], ["Zn", 0.3756, 0.6368, 0.7708], ["Zn", 0.9231, 0.5874, 0.7562], ["O", 0.1513, 0.3303, 0.9603], ["O", 0.7096, 0.5879, 0.8409], ["Zn", 0.3213, 0.4216, 0.8927], ["O", 0.6284, 0.1635, 0.6426], ["O", 0.1778, 0.3347, 0.6004], ["Mg", 0.0154, 0.6611, 0.9428], ["O", 0.6715, 0.8377, 0.9647], ["Zn", 0.5172, 0.6628, 0.6151], ["Zn", 0.0086, 0.6846, 0.6202], ["Zn", 0.8297, 0.6704, 0.8998], ["O", 0.965, 0.6132, 0.8227], ["O", 0.05, 0.1991, 0.7551], ["Zn", 0.4532, 0.0014, 0.6642], ["Zn", 0.4122, 0.2948, 0.7253], ["Zn", 0.1901, 0.5322, 0.9438], ["Zn", 0.2156, 0.8227, 0.7387], ["O", 0.6607, 0.3292, 0.9611], ["O", 0.5956, 0.6467, 0.6503], ["Mg", 0.8351, 0.3531, 0.9411], ["O", 0.8376, 0.669, 0.5993], ["O", 0.6748, 0.3042, 0.8069], ["Zn", 0.6952, 0.863, 0.9024], ["Zn", 0.516, 0.1692, 0.6135], ["Zn", 0.1516, 0.2999, 0.7245], ["Zn", 0.6681, 0.0007, 0.6219], ["Zn", 0.1252, 0.5373, 0.6644], ["Zn", 0.1013, 0.8522, 0.6718], ["O", 0.6913, 0.9943, 0.7501], ["Zn", 0.5678, 0.3168, 0.776], ["O", 0.1569, 0.8857, 0.71], ["O", 0.3479, 0.7591, 0.7375], ["O", 0.0028, 0.8479, 0.6372], ["Zn", 0.6802, 0.2534, 0.887], ["O", 0.4693, 0.8574, 0.6449], ["O", 0.9978, 0.3458, 0.6456], ["Zn", 0.714, 0.1793, 0.8265], ["O", 0.8258, 0.3655, 0.6947], ["O", 0.1217, 0.1732, 0.6523], ["Zn", 0.9838, 0.1536, 0.9427], ["O", 0.3477, 0.6615, 0.599], ["O", 0.0103, 0.5128, 0.6018], ["O", 0.0094, 0.0021, 0.9615], ["O", 0.0979, 0.0444, 0.8031], ["O", 0.3344, 0.1841, 0.9658], ["Zn", 0.3429, 0.33, 0.6149], ["Zn", 0.8063, 0.2755, 0.778], ["O", 0.3436, 0.0325, 0.9239], ["O", 0.2575, 0.6178, 0.8004], ["O", 0.734, 0.8656, 0.8653], ["Mg", 0.7291, 0.4095, 0.723], ["O", 0.3418, 0.1601, 0.6002], ["Zn", 0.9829, 0.1213, 0.8171], ["Zn", 0.2454, 0.3668, 0.6681], ["O", 0.8327, 0.5304, 0.9209], ["Zn", 0.3728, 0.1736, 0.8994], ["Zn", 0.655, 0.9941, 0.9472], ["O", 0.9749, 0.4559, 0.7723], ["Zn", 0.2033, 0.1899, 0.7782], ["Zn", 0.7585, 0.792, 0.666], ["O", 0.5664, 0.3669, 0.701], ["Zn", 0.3696, 0.7196, 0.8288], ["Zn", 0.3519, 0.8325, 0.6142], ["O", 0.2582, 0.4719, 0.7487], ["Zn", 0.8332, 0.8342, 0.9489], ["O", 0.8174, 0.1332, 0.801], ["O", 0.3914, 0.4458, 0.8575], ["O", 0.7309, 0.5285, 0.7724], ["O", 0.7975, 0.9844, 0.6495], ["Zn", 0.0977, 0.6378, 0.7963], ["Zn", 0.9446, 0.9764, 0.8741], ["Mg", 0.0051, 0.1798, 0.622], ["O", 0.1601, 0.8361, 0.9637], ["O", 0.3869, 0.2597, 0.7624], ["O", 0.7005, 0.704, 0.9205], ["O", 0.3423, 0.557, 0.9168], ["Zn", 0.3306, 0.8444, 0.9445], ["O", 0.5128, 0.4952, 0.5993], ["O", 0.6932, 0.1212, 0.8617], ["Zn", 0.1867, 0.0118, 0.9479], ["Zn", 0.4605, 0.7063, 0.6664], ["Zn", 0.6859, 0.5043, 0.6169], ["O", 0.6787, 0.8349, 0.6003], ["O", 0.269, 0.2557, 0.912], ["Zn", 0.9489, 0.7162, 0.8484]]}, "definitions": "The barrier for holes is the channel's valence edge less the insulator's, and that for electrons is the insulator's conduction edge less the channel's. By our own rule, the glass's valence edge passes over one filled level for every 20 anions, which in oxides usually puts it 0.2 to 0.7 eV under the highest, and with nitrogen can put it further. Its conduction edge passes over up to as many empty levels that are spread over fewer than ten atoms.", "run_times": ["r²SCAN and HSE06 on the channel's crystal (4 atoms): 11 s on 16 vCPUs (Intel Xeon).", "melt, quench and vibrations of the glass with PET-MAD, 6 runs (140 atoms): 2,231 to 3,985 s each on 4 vCPUs (AMD EPYC).", "r²SCAN relaxation of the glass in the DFT code, 6 runs (140 atoms): 378 to 1,699 s each on 16 vCPUs (Intel Xeon).", "levels of the glass in the DFT code, once with HSE06 and twice with dielectric-dependent PBE0, 6 runs (140 atoms): 658 to 1,449 s each on 16 vCPUs (Intel Xeon).", "melt and quench of the insulator on the channel with PET-MAD, 10 runs (323 atoms): 1,175 to 2,957 s each on 16 vCPUs (AMD EPYC, Intel Xeon).", "r²SCAN relaxation of the stack in the DFT code, 10 runs (413 atoms): 501 to 1,701 s each on 16 vCPUs (Intel Xeon)."]}